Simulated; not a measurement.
{"material": "amorphous SiO₂/largely crystalline HfO₂ with an oxide layer of 75% Tb and 25% Pr", "family": "dipole layers between amorphous silica and largely crystalline hafnia", "design": {"dopant": "Pr", "codopant": "Tb", "share": 75}, "added_cations_1e14_per_cm2": {"Pr": 1.81, "Tb": 5.44}, "method": "Learned potentials made this structure. NEP89 quenched the two films, and PET-MAD relaxed them, and then, with every mass set to 25 u, melted the middle of the stack at 5000 K, held it at 3200 K for 4.5 ps, cooled it to 1400 K in 9 ps and then to 100 K, and relaxed it. r²SCAN in our DFT code at 500 eV (PAW, Γ point, dipole correction) then relaxed it for up to 12 steps, towards 0.12 eV/Å. Atoms tagged 0 stayed where the potentials put them, and those tagged 2 moved as one body. The undoped stacks' and crystalline oxides' values were calculated beforehand in our DFT code, with the same PAW files. A threshold shift is the vacuum step of a blank, which is the same stack with a layer of HfO₂, less this stack's. The learned potential is poor for open 4f shells, so it melted La in place of Pr, and only the DFT relaxation tells the two apart. There Pr is trivalent, with its 4f electrons held in the core, so their levels are left out of the gap. The learned potential is poor for open 4f shells, so it melted Y in place of Tb, and only the DFT relaxation tells the two apart. There Tb is trivalent, with its 4f electrons held in the core, so their levels are left out of the gap.", "check_against_measurements": "This method missed its check: for six elements, differences between mean shifts were 0.32 V off, where 0.25 was allowed and predicting no change gives 0.44. That supports a large change's direction, and not its size. The other quantities are unchecked. No measured shift was compared for Pr. No measured shift was compared for Tb.", "limits": "There is no silicon channel, gate metal or fixed charge, and the layer was put at the interface by hand. The potentials have no explicit long-range electrostatics. PET-MAD's energies favour large dipoles more than r²SCAN's do, so it probably exaggerates differences between layers. The slab's free faces can set its gap. The melt's height is fixed by an assumed volume for each oxide, which the added thickness mostly repeats.", "note": "This is one small glass. Its step scatters from glass to glass by 0.6 to 1.2 V, depending on the layer, so only the mean of many is a prediction. A state's shares are as our DFT code divides it among the atoms, and another division would give other shares.", "caution": "Some of these results are doubtful; see the notes after them.", "zero_of_the_shifts": "The blank only adds HfO₂ to HfO₂, which should shift nothing, yet its vacuum step lies 0.26 ± 0.05 V from that of the stack with no layer, for an unknown cause. So the zero of these shifts is unsure by about that much, and those from the blank were mostly more negative than the measured ones.", "threshold_shift_of_all_cells_V": {"mean": -0.464, "standard_error": 0.074, "cells": 128, "mean_from_the_stack_with_no_layer": -0.199}, "r2SCAN": {"vacuum_step_hafnia_less_silica_eV": -1.099, "slab_gap_eV": 4.219, "highest_filled_state_shares": {"Si": 0.01, "O": 0.95, "Hf": 0.03, "Tb": 0.02, "Pr": 0.0}, "lowest_empty_state_shares": {"Si": 0.0, "O": 0.38, "Hf": 0.62, "Tb": 0.0, "Pr": 0.0}, "threshold_shift_V": -0.305, "largest_force_left_eV_per_angstrom": 0.16, "dopants": {"Pr": {"effective_coordination_number": 5.97, "oxygen_bond_angstrom": 2.435, "share_of_its_oxygens_on_Si": 0.46, "share_of_its_oxygens_on_Hf": 0.62}, "Tb": {"effective_coordination_number": 5.17, "oxygen_bond_angstrom": 2.283, "share_of_its_oxygens_on_Si": 0.52, "share_of_its_oxygens_on_Hf": 0.43}}, "Si_O_Si_bridges": 40, "oxygens_on_one_Si": 16, "O_O_bonds": 0}, "structure_from_the_learned_potentials": {"cell_angstrom": [10.5, 10.5, 29.0], "elements": "Si O Si O O Si Si O Si O O O O Si O Si O O O O Si O Si O O Si Si Si O O O O Si O O Si O O O Si O O O Si O Si O O O O O O O Si Si O O O O O O O Si Si Si O Si O O Si O O O Hf O O O Hf Hf O Hf O O O O O O O O O O Hf O O O Hf O O O Hf O O O O O Hf O O O Hf O Hf O Hf Hf O Hf O O O O O Hf Hf O Hf Hf O O O Hf O Hf Hf O O Hf O O O Hf O Hf Hf O Tb O Tb O Tb Pr Tb O O O Pr Tb O O O O O Tb O", "tags": "00001100011011111111101000011110101011010100110101001100111000000000110012211121221212212221111111212211222122122122121112221111221221122122211111111111111111111111", "positions_angstrom": [[4.75, 7.036, 8.504], [2.42, 5.132, 5.758], [0.911, 1.338, 6.023], [9.968, 1.146, 5.254], [4.777, 2.727, 11.064], [7.439, 5.725, 9.21], [4.015, 5.354, 6.136], [6.361, 6.863, 8.714], [9.177, 10.267, 5.687], [8.009, 9.424, 10.627], [5.248, 9.945, 13.932], [8.077, 5.046, 7.857], [9.404, 2.681, 14.832], [3.939, 9.798, 13.021], [7.039, 4.516, 10.147], [1.566, 2.883, 11.598], [3.271, 4.595, 9.941], [1.192, 6.166, 8.939], [4.437, 0.9, 9.18], [2.031, 8.468, 9.801], [1.782, 4.675, 9.298], [4.184, 5.686, 7.745], [2.936, 7.623, 10.925], [8.884, 2.545, 7.969], [4.571, 6.675, 5.348], [6.017, 2.934, 6.111], [1.333, 4.062, 6.352], [3.911, 1.375, 10.627], [1.997, 6.539, 11.689], [0.734, 2.278, 12.803], [2.747, 3.769, 12.329], [9.097, 10.41, 7.327], [8.303, 3.886, 14.65], [2.568, 8.235, 5.367], [4.178, 0.25, 11.709], [8.727, 3.839, 6.995], [10.047, 8.371, 9.231], [6.996, 1.152, 9.601], [7.56, 3.459, 5.906], [9.015, 8.156, 10.434], [10.188, 4.301, 6.358], [2.334, 1.798, 10.634], [1.618, 2.688, 5.517], [0.97, 7.788, 8.72], [5.043, 5.053, 12.119], [8.131, 0.565, 10.582], [4.386, 8.223, 7.444], [8.553, 4.765, 13.262], [6.209, 0.022, 7.363], [9.57, 0.85, 9.805], [0.701, 8.116, 7.185], [10.209, 9.089, 5.166], [0.838, 3.974, 10.519], [3.986, 4.185, 11.348], [6.171, 10.5, 5.733], [0.667, 1.459, 7.623], [8.425, 6.654, 10.18], [4.049, 5.064, 15.006], [4.16, 7.167, 9.981], [5.818, 1.536, 5.271], [7.659, 10.104, 5.157], [1.819, 3.884, 7.873], [4.148, 8.184, 5.821], [5.887, 1.155, 8.472], [1.2, 8.951, 5.881], [4.926, 4.071, 5.718], [9.696, 1.158, 8.213], [5.078, 9.391, 5.231], [9.852, 8.018, 11.8], [4.55, 4.603, 16.432], [1.77, 10.483, 5.893], [5.759, 2.565, 7.681], [2.327, 7.263, 15.933], [4.221, 2.472, 23.419], [0.221, 9.475, 21.831], [6.62, 4.262, 20.082], [8.574, 4.767, 16.019], [5.289, 9.407, 19.516], [6.887, 7.722, 22.316], [9.726, 0.324, 18.826], [4.224, 5.97, 23.418], [3.078, 0.722, 23.841], [1.326, 0.659, 20.289], [5.52, 7.72, 23.788], [1.359, 6.183, 18.178], [0.223, 5.974, 21.83], [5.471, 9.474, 21.832], [9.083, 5.681, 18.59], [0.268, 4.221, 23.785], [7.997, 2.472, 22.027], [7.999, 5.972, 22.025], [2.309, 4.242, 18.157], [6.612, 7.705, 20.211], [9.452, 10.062, 14.363], [4.227, 9.237, 17.657], [5.241, 5.928, 19.667], [6.444, 2.455, 18.161], [8.134, 0.644, 16.52], [8.327, 4.222, 23.838], [0.114, 6.179, 19.761], [5.468, 2.473, 21.832], [3.079, 7.723, 23.84], [4.266, 0.785, 19.335], [1.476, 7.715, 20.232], [0.218, 2.471, 21.828], [9.473, 2.471, 23.415], [3.077, 4.222, 23.843], [1.463, 9.3, 17.915], [5.519, 4.221, 23.788], [9.476, 9.471, 23.419], [6.695, 0.777, 20.216], [9.472, 5.971, 23.416], [0.271, 0.723, 23.787], [7.587, 4.32, 17.914], [1.636, 4.222, 22.315], [2.749, 9.473, 22.028], [0.81, 2.917, 14.845], [5.472, 5.971, 21.831], [6.968, 9.468, 18.345], [9.469, 7.975, 19.803], [1.007, 4.241, 20.007], [8.33, 0.724, 23.843], [4.223, 9.472, 23.417], [6.886, 0.722, 22.317], [6.627, 6.178, 18.202], [0.467, 9.422, 19.711], [8.0, 7.661, 18.464], [1.695, 2.326, 18.406], [2.746, 2.473, 22.03], [2.75, 5.971, 22.028], [5.233, 2.509, 19.764], [5.519, 0.724, 23.79], [1.636, 0.721, 22.313], [2.888, 7.722, 17.76], [4.124, 7.616, 19.564], [7.998, 9.472, 22.034], [1.638, 7.722, 22.314], [3.986, 4.138, 19.677], [8.329, 7.719, 23.842], [0.27, 7.723, 23.786], [6.885, 4.222, 22.314], [1.189, 1.189, 15.84], [7.795, 0.968, 18.437], [0.2, 2.274, 19.651], [7.89, 1.338, 11.97], [0.5, 9.32, 13.191], [6.101, 4.364, 16.571], [0.142, 6.215, 16.084], [3.724, 3.25, 16.96], [10.345, 5.93, 12.465], [7.356, 0.611, 14.272], [6.817, 3.663, 12.043], [3.964, 5.702, 17.632], [6.972, 3.021, 14.251], [3.639, 8.301, 12.258], [3.092, 0.789, 17.18], [10.067, 10.131, 16.427], [0.436, 7.354, 14.082], [1.074, 4.157, 16.533], [8.953, 2.792, 18.744], [2.511, 10.024, 13.731], [0.962, 4.889, 14.083], [2.762, 6.323, 13.954], [9.309, 8.015, 16.949]]}, "structure_after_r2SCAN": {"cell_angstrom": [10.5, 10.5, 29.0], "elements": "Si O Si O O Si Si O Si O O O O Si O Si O O O O Si O Si O O Si Si Si O O O O Si O O Si O O O Si O O O Si O Si O O O O O O O Si Si O O O O O O O Si Si Si O Si O O Si O O O Hf O O O Hf Hf O Hf O O O O O O O O O O Hf O O O Hf O O O Hf O O O O O Hf O O O Hf O Hf O Hf Hf O Hf O O O O O Hf Hf O Hf Hf O O O Hf O Hf Hf O O Hf O O O Hf O Hf Hf O Tb O Tb O Tb Pr Tb O O O Pr Tb O O O O O Tb O", "tags": "00001100011011111111101000011110101011010100110101001100111000000000110012211121221212212221111111212211222122122122121112221111221221122122211111111111111111111111", "positions_angstrom": [[4.75, 7.036, 8.504], [2.42, 5.132, 5.758], [0.911, 1.338, 6.023], [9.968, 1.146, 5.254], [4.732, 2.742, 10.906], [7.451, 5.747, 9.204], [4.015, 5.354, 6.136], [6.361, 6.863, 8.714], [9.177, 10.267, 5.687], [8.057, 9.417, 10.656], [5.481, 9.726, 13.626], [8.077, 5.046, 7.857], [9.286, 2.352, 14.568], [4.005, 9.79, 13.051], [7.001, 4.571, 10.155], [1.488, 2.752, 11.427], [3.205, 4.639, 9.893], [1.11, 6.156, 8.938], [4.486, 0.777, 9.22], [2.045, 8.443, 9.752], [1.712, 4.678, 9.276], [4.184, 5.686, 7.745], [2.904, 7.601, 10.897], [8.884, 2.545, 7.969], [4.571, 6.675, 5.348], [6.017, 2.934, 6.111], [1.333, 4.062, 6.352], [3.865, 1.357, 10.584], [2.026, 6.462, 11.649], [0.733, 1.97, 12.574], [2.658, 3.636, 12.192], [9.097, 10.41, 7.327], [8.219, 3.6, 14.484], [2.568, 8.235, 5.367], [3.999, 0.447, 11.874], [8.727, 3.839, 6.995], [10.052, 8.411, 9.199], [7.04, 1.145, 9.554], [7.56, 3.459, 5.906], [9.078, 8.16, 10.434], [10.188, 4.301, 6.358], [2.31, 1.79, 10.388], [1.618, 2.688, 5.517], [0.97, 7.788, 8.72], [4.846, 5.01, 12.178], [8.172, 0.551, 10.536], [4.386, 8.223, 7.444], [8.465, 4.575, 13.162], [6.209, 0.022, 7.363], [9.612, 0.842, 9.796], [0.701, 8.116, 7.185], [10.209, 9.089, 5.166], [0.754, 3.922, 10.449], [3.906, 4.148, 11.256], [6.171, 10.5, 5.733], [0.667, 1.459, 7.623], [8.466, 6.66, 10.171], [3.777, 4.058, 14.832], [4.181, 7.18, 9.998], [5.818, 1.536, 5.271], [7.659, 10.104, 5.157], [1.819, 3.884, 7.873], [4.148, 8.184, 5.821], [5.887, 1.155, 8.472], [1.2, 8.951, 5.881], [4.926, 4.071, 5.718], [9.696, 1.158, 8.213], [5.078, 9.391, 5.231], [9.995, 7.979, 11.735], [4.409, 3.873, 16.275], [1.77, 10.483, 5.893], [5.759, 2.565, 7.681], [2.36, 6.664, 15.668], [3.992, 1.913, 23.136], [-0.009, 8.916, 21.548], [6.425, 3.717, 19.787], [8.486, 4.379, 15.888], [5.109, 8.875, 19.224], [6.658, 7.163, 22.034], [9.55, -0.22, 18.569], [3.994, 5.411, 23.135], [2.848, 0.163, 23.558], [1.145, 0.099, 20.013], [5.29, 7.161, 23.506], [1.21, 5.638, 17.921], [-0.006, 5.415, 21.548], [5.242, 8.915, 21.55], [8.875, 5.139, 18.427], [0.039, 3.662, 23.503], [7.768, 1.913, 21.745], [7.77, 5.413, 21.743], [2.149, 3.662, 17.98], [6.419, 7.153, 19.939], [9.479, 9.738, 14.084], [4.075, 8.687, 17.362], [5.057, 5.375, 19.397], [6.282, 1.894, 17.926], [7.983, 0.146, 16.285], [8.098, 3.663, 23.556], [-0.059, 5.645, 19.495], [5.239, 1.914, 21.549], [2.85, 7.164, 23.557], [4.048, 0.213, 19.038], [1.307, 7.179, 19.947], [-0.012, 1.912, 21.545], [9.243, 1.912, 23.133], [2.847, 3.664, 23.561], [1.301, 8.748, 17.606], [5.289, 3.662, 23.505], [9.246, 8.912, 23.136], [6.457, 0.2, 19.936], [9.243, 5.412, 23.133], [0.042, 0.164, 23.505], [7.418, 3.776, 17.735], [1.406, 3.663, 22.032], [2.52, 8.914, 21.746], [0.702, 2.469, 14.636], [5.242, 5.412, 21.548], [6.803, 8.922, 18.078], [9.305, 7.442, 19.526], [0.821, 3.683, 19.732], [8.1, 0.165, 23.56], [3.994, 8.913, 23.135], [6.656, 0.163, 22.035], [6.437, 5.645, 17.936], [0.302, 8.873, 19.432], [7.812, 7.106, 18.214], [1.478, 1.756, 18.106], [2.517, 1.914, 21.747], [2.521, 5.412, 21.746], [4.984, 1.93, 19.452], [5.29, 0.165, 23.507], [1.406, 0.162, 22.031], [2.754, 7.176, 17.509], [3.945, 7.06, 19.277], [7.768, 8.913, 21.752], [1.408, 7.163, 22.032], [3.775, 3.606, 19.506], [8.099, 7.16, 23.56], [0.041, 7.164, 23.504], [6.656, 3.663, 22.032], [0.935, 0.7, 15.552], [7.615, 0.421, 18.196], [0.017, 1.7, 19.371], [7.905, 1.373, 11.876], [0.768, 9.041, 13.247], [5.976, 3.798, 16.348], [0.042, 5.735, 15.861], [3.684, 2.539, 16.975], [10.231, 5.815, 12.36], [7.458, 0.397, 14.023], [6.737, 3.524, 11.962], [3.811, 5.05, 17.382], [6.876, 2.78, 14.083], [3.39, 8.498, 12.164], [2.898, 0.193, 16.782], [9.87, 9.563, 16.209], [0.307, 7.102, 14.058], [1.034, 3.638, 16.271], [8.777, 2.242, 18.485], [2.822, 9.969, 14.142], [0.794, 4.556, 13.882], [2.802, 5.602, 13.782], [9.132, 7.47, 16.714]]}, "notes_on_the_results": {"known_limit": "Where our DFT code holds a lanthanide's 4f shell in the core, it uses pslibrary's PAW files with an added f projector. That projector was set by agreement with VASP, so a repeat in VASP isn't wholly independent. "}, "run_times": ["melt and quench of 2 cells with the learned potential PET-MAD, 64 runs (164 atoms): 2,642 to 5,636 s each on 4 vCPUs (AMD EPYC, Intel Xeon).", "r²SCAN relaxation in our DFT code, 128 runs (164 atoms): 145 to 1,518 s each on 16 vCPUs (AMD EPYC, Intel Xeon).", "HSE06 single point in our DFT code, 4 runs (164 atoms): 459 to 726 s each on 16 vCPUs (AMD EPYC)."]}